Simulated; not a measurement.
{"formula": "Rb2AgVS4", "space_group": "Fddd", "property": "the gap in a hybrid made for molecules, with unscreened exchange at long range", "method": {"name": "a long-range corrected hybrid, starting from the crystal as relaxed in r²SCAN+rVV10", "program": "dft", "settings": {"hybrid": "CAM-B3LYP"}, "run_in": "CAM-B3LYP", "as_run": ["The DFT code calculated the crystal as relaxed in r²SCAN+rVV10, with no atom moved, in CAM-B3LYP, which has 19% exact exchange at short range and 65% at long range, with parameters fitted to molecules."], "in_general": "CAM-B3LYP (Yanai et al., 2004) and LC-ωPBE (Vydrov and Scuseria, 2006) lack a crystal's screening. Spin–orbit coupling and zero-point motion are left out. Allowing for those, in our tests CAM-B3LYP's gaps were 1 to 3 eV too wide in semiconductors and main-group oxides, and LC-ωPBE's 4 to 5, reaching 5 and 7 with partly filled d shells. CAM-B3LYP was within about 1 eV in alkali halides and alkaline-earth fluorides. The DFT code gives the levels and the moments. Our own scripts find the band edges, taking levels between the k-mesh's points from a like hybrid of shorter range."}, "notes": ["The DFT code calculated the crystal as relaxed in r²SCAN+rVV10, with no atom moved, in CAM-B3LYP, which has 19% exact exchange at short range and 65% at long range, with parameters fitted to molecules."], "structure": {"origin_choice": 2, "cell": {"a": 5.784, "b": 13.261, "c": 22.892}, "sites": [["Rb", "16g", 0.125, 0.125, 0.4439], ["Ag", "8a", 0.125, 0.125, 0.125], ["V", "8b", 0.125, 0.125, 0.625], ["S", "32h", 0.0796, 0.2773, 0.9309]], "relaxed_in": "r²SCAN+rVV10", "starting_structure": "a measured one from the Crystallography Open Database"}, "values": {"band_gap_by_CAM-B3LYP_in_eV": 5.11}, "notes_on_the_results": {"notes": ["Band gap (CAM-B3LYP): 5.11 eV, indirect, from a point near k = (0.49, 0, 0.01) to a point near k = (0, 0.67, 0). The least direct gap is 5.28 eV, at a point near k = (0.49, 0, 0.01). r²SCAN+rVV10's own gap is 1.57 eV, from a point near k = (0.49, 0, 0.01) to Γ, and its least direct gap is 1.68 eV. Here k is in the reciprocal axes of the conventional cell."]}, "run_times": {"this_calculation": ["CAM-B3LYP single point (16 atoms, 30 k-points): 1.7 min on 16 vCPUs (AMD EPYC).", "The DFT code, double-range-separated hybrid single point with band energies (16 atoms, 30 k-points, bands at 4 k-points): 2.7 min on 16 vCPUs (AMD EPYC).", "Together these used 71 vCPU-minutes."]}}